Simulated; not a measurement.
{"formula": "La2Mg6Ag3", "space_group": "P-62m", "property": "magnetic moments under pressure", "method": {"name": "r²SCAN, from cells of slightly less and more volume with the shape and atoms relaxed, at 0 K", "program": "dft", "known_error": "In our tests of r²SCAN on three strongly magnetic metals, the net moment's fall with pressure was within 12% of the measured one in two of them, but three times too small in YFe₂, and in 29 crystals whose d ln m/d ln V was 1 or more, another meta-GGA found no magnetic order in half, and typically differed by a factor of two in the rest."}, "caution": "Some of these results are doubtful; see the notes after them.", "structure": {"cell": {"a": 8.589, "c": 4.305}, "sites": [["La", "2c", "1/3", "2/3", 0], ["Mg", "3f", 0.2023, 0, 0], ["Mg", "3g", 0.7074, 0, 0.5], ["Ag", "3g", 0.39, 0, 0.5]], "relaxed_in": "r²SCAN", "starting_structure": "a calculated one from the Alexandria database"}, "values": {"log_moment_slope_with_log_volume": null, "hydrostatic_bulk_modulus_GPa": null}, "ground_state": {"method": "r²SCAN", "program": "dft", "energy_above_hull_meV_per_atom": 100, "magnetic_order": "ferromagnetic", "kind_of_order_is_decided_in_this_method": false}, "notes_on_the_results": {"notes": ["Under pressure the cell's shape doesn't follow smoothly, so the numbers that follow may be far off, and don't count as results. With 2% less and more volume (steps of 0.02 in ln V), and the shape and atoms relaxed, in the same magnetic order, the pressure changes by +0.95 and −0.87 GPa, which is a bulk modulus of 45.5 GPa. Each 1% of volume changes a by 0.37% and c by 0.26%. The moments are too weak for a slope, at 0.047 μB per atom. From the squeezed cell to the stretched one, the integral of the spin density's size is 0.046, 0.047 and 0.045 μB per atom.", "Its elastic constants didn't settle whether the structure is mechanically stable, and these results are for it with its symmetry kept.", "The remaining notes are on the crystal's structure and ground state.", "The magnetic order is undecided, since the lowest states are too close to rank with confidence. DFT often gives a metal weak moments that the real one lacks, so this one's may not be real."]}, "run_times": {"this_property": ["r²SCAN relaxation in a fixed cell, 7 runs (11 atoms, 432 k-points, spin-polarised): from 36 s (1 step) to 2.0 min (4 steps) on 16 vCPUs (Intel Xeon), summing to 7.1 min."]}}